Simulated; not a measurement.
{"formula": "Tl3AcSc2Te6", "space_group": "C2/m", "property": "relaxed structure and formation energy", "method": {"name": "r²SCAN+rVV10", "program": "our DFT code", "known_error": "On compounds with a large volume per atom in our tests, it missed measured formation enthalpies by 0.06 eV per atom and volumes by 1.7% on average."}, "notes": ["A learned potential took the relaxation's first steps, and DFT finished it. No distortion of lower symmetry was looked for, except any that an order of spins or orbitals brings, so the crystal may be unstable against one.", "The values with spin–orbit coupling rest on a further run, with no atom moved. All the others leave it out. In our tests on six compounds, our DFT code and VASP differed by 0.01 eV per atom on average in the coupling's effect on the formation energy.", "The hull is built from a list of measured and predicted phases of these elements, in the same method. Most of those were relaxed by a learned potential and then loosely by DFT, which in a few left the potential's cell as it was.", "In our tests the cohesive energies of 22 transition metals missed by 0.4 eV per atom on average, and a compound carries its elements' errors in proportion.", "Without spin–orbit coupling, which lowers free atoms of Tl, Pb, Bi and Po, the cohesive energy is too high.", "A label such as Tl1 counts that element's sites, in the structure's order.", "The formation energy is relative to hcp Tl, hcp Sc (ferromagnetic in r²SCAN+rVV10, unlike the real metal; the moments lower that metal by about 40 meV per Sc atom), fcc Ac and trigonal Te.", "Our list of phases has no other structure of this formula, so none was compared.", "Actinium has no stable isotope, so this crystal is radioactive.", "Without spin–orbit coupling, a narrow gap in r²SCAN+rVV10 of a compound of Sb, Te, Hg or Tl can be too wide as well as too narrow.", "With spin–orbit coupling a gap in r²SCAN+rVV10 is usually too narrow, so it needn't be nearer the real one than the gap without."], "caution": "Some of these results are doubtful; see the notes after them.", "structure": {"cell": {"a": 7.68, "b": 13.216, "c": 8.42, "beta": 107.6}, "sites": [["Tl", "2a", 0, 0, 0], ["Tl", "4g", 0, 0.3451, 0], ["Sc", "4h", 0, 0.1679, 0.5], ["Ac", "2d", 0, 0.5, 0.5], ["Te", "4i", 0.2033, 0, 0.7059], ["Te", "8j", 0.2453, 0.1824, 0.2836]], "relaxed_in": "r²SCAN+rVV10", "before_relaxation": {"source": "a calculated one from the Alexandria database", "space_group": "C2/m", "cell": {"a": 7.734, "b": 13.326, "c": 8.532, "beta": 107.57}, "sites": [["Tl", "2a", 0, 0, 0], ["Tl", "4g", 0, 0.3438, 0], ["Sc", "4h", 0, 0.1679, 0.5], ["Ac", "2d", 0, 0.5, 0.5], ["Te", "4i", 0.2033, 0, 0.7044], ["Te", "8j", 0.2464, 0.1822, 0.2869]]}}, "values": {"formation_energy_eV_per_atom": -1.136, "energy_above_hull_meV_per_atom": 34, "cohesive_energy_eV_per_atom": 4.0, "band_gap_eV": 0.61, "gap_is_direct": false, "least_direct_gap_eV": 0.99, "density_g_per_cm3": 6.91, "volume_Å3_per_atom": 33.94, "magnetic_order": "none", "formation_energy_with_spin_orbit_eV_per_atom": -1.098, "band_gap_with_spin_orbit_eV": 0.51, "least_direct_gap_with_spin_orbit_eV": 0.87, "dimensions_of_bonding": 3, "is_polar": false, "nearest_neighbours_Å": {"Sc–Te": 2.95, "Ac–Te": 3.25, "Tl–Te": 3.3}, "neighbours": {"Tl1": "6 Te (2 at 3.30 and 4 at 3.51 Å) [TlTe₆ octahedron, angles 77 to 103°]", "Tl2": "6 Te (2 at 3.34, 2 at 3.48 and 2 at 3.53 Å) [TlTe₆ octahedron, angles 76 to 108°]", "Sc": "6 Te (2 at 2.95, 2 at 2.98 and 2 at 3.00 Å) [ScTe₆ octahedron, angles 83 to 97°]", "Ac": "6 Te (2 at 3.25 and 4 at 3.29 Å) [AcTe₆ octahedron, angles 84 to 96°]", "Te1": "2 Sc at 2.95 Å (97° apart), 1 Ac at 3.25 Å and 3 Tl (1 at 3.30 and 2 at 3.48 Å)", "Te2": "2 Sc at 2.98 and 3.00 Å, 1 Ac at 3.29 Å and 3 Tl (1 at 3.34, 1 at 3.51 and 1 at 3.53 Å)"}, "lowest_mixture_of_other_formulas": [{"formula": "TlScTe2", "space_group": "R-3m", "share_of_atoms": 0.667, "formation_energy_eV_per_atom": -1.079, "structure_is_from": "the Materials Project"}, {"formula": "TlAc5Te8", "space_group": "I-4", "share_of_atoms": 0.212, "formation_energy_eV_per_atom": -1.781, "structure_is_by_analogy": true}, {"formula": "Tl9AcTe6", "space_group": "I4/m", "share_of_atoms": 0.121, "formation_energy_eV_per_atom": -0.598, "structure_is_by_analogy": true}], "energy_above_that_mixture_meV_per_atom": 34}, "notes_on_the_results": {"notes": ["With a gap as narrow as this crystal's, r²SCAN+rVV10 can put the wrong valley lowest, as it does in Ge.", "Through its 6 Te, each Tl shares edges with 6 Tl, 4 Sc and 2 Ac, and corners with 4 Sc and 2 Ac. Through its 6 Te, Sc shares edges with 6 Tl, 3 Sc and 3 Ac, and corners with 6 Tl. Through its 6 Te, Ac shares edges with 6 Tl and 6 Sc, and corners with 6 Tl.", "No moments survive from a start with parallel spins.", "The band gap is indirect, from the zone-boundary point k = (0, 0, 0.5) to the zone-boundary point k = (0.5, 0.5, −0.5). The least direct gap lies at the zone-boundary point k = (0, 0, 0.5). Here k is in the reciprocal axes of the conventional cell."]}, "run_times": {"relaxation_and_ground_state": ["The learned potential PET-MAD, first guess at the structure, which DFT may not use (12 atoms): 12 s on 4 vCPUs (AMD EPYC).", "Our DFT code, r²SCAN+rVV10 single point, 2 runs (12 atoms): 21 s (30 k-points) and 51 s (3×3×3 k-mesh, spin-polarised) on 4 vCPUs (AMD EPYC).", "Our DFT code, r²SCAN+rVV10 relaxation, 2 runs (12 atoms): 44 s (3×3×3 k-mesh, 9 steps) and 69 s (100 k-points, 2 steps) on 16 vCPUs.", "Our DFT code, r²SCAN+rVV10 single point with band energies, 3 runs (12 atoms, 63 k-points): from 14 s (bands at 30 k-points) to 42 s (bands at 119 k-points) on 16 vCPUs, summing to 71 s.", "Our DFT code, r²SCAN+rVV10+SOC single point with band energies, 2 runs (12 atoms, 30 k-points): 95 s (bands at 11 k-points) and 23 min (with a search for the band edges over many further k-points) on 16 vCPUs (Intel Xeon).", "Together these used 7.5 vCPU-hours."]}}